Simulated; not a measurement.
{"formula": "K2Ge(IO3)6", "space_group": "R-3", "property": "point defect", "of": {"defect": "As on Ge's site"}, "method": {"name": "HSE06 supercell at one k-point, with the atoms held where r²SCAN left them after a search in PBEsol, and corrected for its size", "program": "VASP 6.6.1, with our DFT code for the band gap and the permittivities, and pydefect 0.10.1 for the correction"}, "notes": ["Charges from +1 to −1 were calculated, in a supercell of 54 atoms whose images lie 10.0 Å apart. There, at one mean-value k-point, away from Γ, VASP relaxed ten defect structures with PBEsol, and then, with r²SCAN, the best at each charge that the defect held. A relaxation stops, often at its first step in the second functional, once it is predicted to gain under 4 meV more in the first or 8 meV in the second, and that gain is counted. One that runs out of steps may have up to 50 meV left. The size correction (after Kumagai and Oba) uses a static permittivity of 11.4 to 13.1 by axis.", "Only the nearest neighbours are listed, so longer bonds may be left out.", "The remaining notes are on the crystal's structure and ground state.", "The gap in r²SCAN is typically 20 to 30% too narrow, by our tests."], "caution": "Some of these results are doubtful; see the notes after them.", "structure": {"cell": {"a": 11.167, "c": 11.394}, "sites": [["K", "6c", 0, 0, 0.3244], ["Ge", "3a", 0, 0, 0], ["I", "18f", 0.0208, 0.4104, 0.7742], ["O", "18f", 0.0532, 0.5716, 0.3611], ["O", "18f", 0.0641, 0.5362, 0.1205], ["O", "18f", 0.0794, 0.1556, 0.1013]], "relaxed_in": "r²SCAN", "starting_structure": "a measured one from the Crystallography Open Database"}, "values": {"host_band_gap_eV": 4.53, "stable_charges": [1, -1], "transition_levels": [{"charges": "+1/-1", "above_valence_band_eV": 3.02, "below_conduction_band_eV": 1.51}]}, "ground_state": {"method": "r²SCAN", "program": "our DFT code", "energy_above_hull_meV_per_atom": 0, "magnetic_order": "none"}, "notes_on_the_results": {"notes": ["VASP then ran HSE06 on three of the defect's structures and on the perfect cell, with the atoms held. Those are the states that were stable in r²SCAN or might become so, and the hybrid hasn't tested any other charge. The valence-band top is the perfect cell's highest level, moved by r²SCAN's step from its k-point to the true top, and the gap of 4.5 eV is HSE06's by our DFT code. These values leave out spin–orbit coupling, which narrows the ground state's gap by 0.05 eV.", "As the Fermi level rises through the gap, the defect's charge goes from +1 to −1. (+1/−1) lies 3.02 eV above the valence-band top and 1.51 eV below the conduction-band bottom. It takes more than one electron at once (negative U), and there the charge 0 lies 0.42 eV higher.", "Counting from the valence-band top, the study from r²SCAN's energies, in the same gap, has (+1/−1) at 2.98 eV.", "At a charge of +1, it has 6 O at 1.85 Å, where Ge had 6 O at 1.90 Å. At a charge of −1, it has 6 O at 1.99 to 2.20 Å, where Ge had 6 O at 1.90 Å.", "HSE06 often makes so wide a gap too narrow, by a few tenths of an eV or, in the widest, by over 2 eV, so levels may lie further from one edge or both than is given, and one just inside the true gap may be missed."], "on_the_method": {"known_error": "Twenty donors' levels were 0.13 eV from measured ones on average, but the eight deeper than 0.1 eV were 0.3 off and the worst 1.2."}}, "run_times": {"this_property": ["Our DFT code, HSE06 single point with band energies (27 atoms, 3×3×3 k-mesh, bands at 2 k-points): 2.0 min on 16 vCPUs (Intel Xeon).", "Our DFT code, r²SCAN single point with band energies (27 atoms, 54 k-points, bands at 4 k-points): 11 s on 16 vCPUs (Intel Xeon).", "Our DFT code, r²SCAN DFPT Γ-point phonons, permittivity and Born charges with their ground state (27 atoms, 3×3×3 k-mesh, further k-points of its own for the field's response): 81 s on 16 vCPUs (Intel Xeon).", "pydefect, finite-size charge corrections, 11 runs: 1 to 3 s each on 4 vCPUs (AMD EPYC), summing to 21 s.", "Its runs, timed or not, include those on the perfect crystal, and the semilocal search for the defect's structures."]}}